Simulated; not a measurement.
{"subject": "anatase TiO₂ with W on 6.25% of the Ti sites (1.8×10²¹ cm⁻³)", "series": ["Dopants on 6.25% of the Ti sites of anatase TiO₂ (1.8×10²¹ cm⁻³)", "W on Ti in anatase TiO₂"], "host": {"name": "anatase TiO₂", "space_group": "I4_1/amd", "conventional_vectors_ang": {"a": [3.778, 0.0, 0.0], "b": [0.0, 3.778, 0.0], "c": [0.0, 0.0, 9.58]}, "about": "Its lattice was relaxed beforehand in our DFT code, with r²SCAN.", "conduction_edge_at": "Γ", "valence_edge_at": "0.86 of the way from Γ to X"}, "cell": {"about": "One neutral dopant in a periodic cell with the undoped lattice, so the dopants form an ordered array, all of them substitutional, with no pairs, clusters or compensating defects. It doesn't show whether so much can be dissolved, or how much of it would be active in a real sample. In particular, one neutral dopant can't form a negative DX centre by taking another's electron.", "formula": "Ti15O32W", "nearest_dopants_apart_ang": 7.6, "vectors_ang": [[-7.555, 0.0, 0.0], [0.0, -7.555, 0.0], [-3.778, -3.778, 9.58]]}, "structure": {"method": "r²SCAN in VASP 6.6.1 (our patched build), on a k-mesh of 4×4×4, shifted off Γ, with our own optimiser. PBEsol first relaxed 6 starts with no symmetry in a cell of 96 atoms: the dopant on its site, with its neighbours moved out or in, with a bond broken in either of two ways, and shaken. r²SCAN then relaxed the lowest few there, each with the symmetry that it nearly had, and the best once more with no symmetry and a bond stretched. That search was repeated in a cell of 48 atoms, where free electrons cost more, and its best form, if new, was tried too. The lowest, and up to five others that might be lower at this concentration, were then relaxed in this cell. A form with less symmetry is taken only if it's lower by about 0.03 eV. In r²SCAN, a dopant whose valence differs from the replaced atom's began with a moment, and unless one is given lost it, or was lower without it. A hybrid's own relaxation, which wasn't run, might trap a carrier that this leaves free.", "known_error": "The search can miss a lower form for a dopant with two or more spare electrons. ", "site": "Ti site, beside 6 O", "point_group": "-42m", "keeps_the_site's_symmetry": true, "dopant's_move_ang": 0.0, "bonds_ang": ["O 1.926", "O 1.926", "O 1.926", "O 1.926", "O 1.948", "O 1.948"], "the_replaced_atom's_bonds_ang": ["O 1.932", "O 1.932", "O 1.932", "O 1.932", "O 1.988", "O 1.988"], "atoms_near_the_dopant_ang": ["W 0.000 0.000 0.000", "O 0.000 -1.884 -0.399", "O 1.884 0.000 0.399", "O 0.000 1.884 -0.399", "O -1.884 0.000 0.399", "O 0.000 0.000 1.948", "O 0.000 0.000 -1.948", "Ti 1.941 0.000 2.467", "Ti 0.000 -1.941 -2.467", "Ti -1.941 0.000 2.467", "Ti 0.000 1.941 -2.467"]}, "lattice_strain": {"method": "r²SCAN in VASP 6.6.1 (our patched build): the doped cell's stress, less the undoped cell's and corrected for the plane waves' cutoff and the forces left on its atoms, over the host's stiffness. This is the strain that would free the cell, to first order, averaged over the dopant's orientations. It includes the free carriers' own effect. The bands below are at the undoped lattice, and the gap's further change is the undoped host's under this strain, in r²SCAN.", "known_error": "Against measured lattices, for 17 dopants in Si, Ge, diamond, GaAs, GaSb and two oxides, the median error in the strain over the dopants' density was 0.25 Å³, or 9%, with every sign right, which passed our check. In those oxides, Nb's in SrTiO₃ was 1% too large, and Sn's in In₂O₃ 37% too small. It has no layered host.", "mean_linear_strain_percent": 0.244, "by_axis_percent": {"across c": 0.621, "along c": -0.511}, "linear_strain_over_the_dopants'_density_ang3": 1.33, "gap's_further_change_eV": -0.054}, "bands": {"method": "Each method is a self-consistent run in VASP 6.6.1 (our patched build) on the structure above, with a Gaussian smearing of 0.08 eV and no spin–orbit coupling. Our own script unfolds its orbitals by projecting them on the host's Bloch states. A doped cell's band edge is where most of the weight of the host's edge state has gone, so the dopant's own states may lie in the gap beyond it. Where the dopant splits degenerate states, an edge or valley is the mean of those that fold onto one k-point of the cell. Changes are from the same cell with no dopant, and an edge's own shift is against the mean potential at the cores of the host's atoms beyond the dopant's neighbours. A share on an atom is that of the weight within all the atoms' spheres. Carriers count as free where over half of their orbital (or 35%, if that gives a whole number of them) lies on the host's few states nearest the edge, or nearly all on its nearest dozen, and the edge itself holds some. Two filled orbitals that share one such state evenly count as one. The plane waves reach 430 eV, with the PAW files O_GW, Ti_sv and W_sv. The undoped host's Fermi surface for that many carriers comes from fine k-meshes of its primitive cell, in the same method, at 0 K, and gives the rigid bands' values. The unfolded band's shift and slope at 4 pairs of k-points then give the values with the dopant, and those with the same carriers in a uniform background in its place. Those points lie away from the array's Bragg planes, on HSE06's surface for the nearest of 0.5, 1, 2 or 3 carriers in the cell. An ordered array also slows an orbital just by mixing in the host's states that it folds nearby, as a random alloy wouldn't. So the slope is divided by that which the same mixture of up to 14 of the nearest would have in the rigid bands. The Fermi level and the edges keep the array's repulsion between those states, except among nearly level ones, whose mean is taken. The optical mass is ne²/ε₀ωp², with ωp unscreened, so a measured plasma edge lies lower by about √ε∞. It has no enhancement by phonons. None of these functionals has the carriers' dynamical screening, which narrows a real doped crystal's gap, and only the hybrid has part of their exchange. The array folds host states near the conduction edge onto each other, and the dopant's self-consistent potential mixes them. The scattering potential is the root-mean-square matrix element between those that first become nearly level, about 0.12 eV from the edge and 0.66 Å⁻¹ apart, times the cell's volume. Where a second band is nearly level at the same wavevector, the mean includes the element with it too, which may be zero by symmetry. In the Born approximation the rate of scattering between them goes as its square. It isn't a mobility, and says nothing of scattering between other states. It's left out where the dopant mixes them strongly with further levels. Levels are from the doped cell's valence edge, and their ranges are over the k-points that were run. The dopant's own are the states with over a quarter of their weight on it, within the energies that were looked at. For these levels, an edge that isn't well defined is taken as the undoped cell's, aligned by the potential at the cores, or, in a cell with no free carriers or partly filled band, as its lowest empty level, if that is higher.", "known_error": "The masses missed our check against measured plasma energies: for 10 pairs of host and dopant, HSE06's median error was 32%, and the meta-GGAs' 19 to 34%. In HSE06, Mo in In₂O₃ got no mass, and counts as a miss. P in Ge was within 1%, Sn in In₂O₃ about 10% too light, C in GaAs 45% too heavy, and Nb in SrTiO₃ 65% too light. Two labs' masses for Al in ZnO themselves differ by a factor of 1.8. The rise of the absorption edge, or of the Fermi level over the valence edge, missed our check: for 10 donors in oxides and GaN, HSE06's was always above the measured one, by a median of 0.24 eV, or 82%, and the meta-GGAs' by 0.23 to 0.29 eV. It had the right order in 39 of the 41 pairs of one lab's samples that differ by over 0.05 eV. The gap's narrowing by carriers missed our check: for Si in β-Ga₂O₃ and Zn in GaAs, HSE06 gave only about 12% of that inferred from measurements, and the meta-GGAs about 5%. In our tests on F in ZnO and Al in Si, a cutoff of 620 eV with finer grids moved the meta-GGAs' change of gap, Fermi level and mass by at most 1%. For Al in 54 atoms of Si, a finer k-mesh moved HSE06's by 3%, 1% and under 1%. The array's shape matters. For 147 dopants in two shapes of cell, scaled to one concentration, r²SCAN's change of gap differed by a median of 0.012 eV (28% of it), and for one in ten by over 0.04 eV, or more than its own size. Between two shapes of cell, for 120 donors and acceptors in r²SCAN, the dopant's effect on the Fermi level differed by a median of 0.006 eV (2% of its depth), and for one in ten by over 0.04 eV (9%). Its effect on the mass differed by under 4% of the mass for nine in ten. ", "r²SCAN, a meta-GGA": {"k_mesh": "6×6×6, shifted off Γ", "spin": "It was started with a moment, and the array's moments are all parallel. An edge's level is the two spins' mean.", "outcome": "Each dopant gives 2 free electrons to the host's conduction band, or 3.7×10²¹ cm⁻³.", "moment_bohr_magnetons": {"cell": 0.91, "in_the_dopant's_sphere": 0.37, "in_its_neighbours'": -0.02}, "undoped_gap_eV": 2.548, "gap_change_eV": 0.045, "conduction_edge": {"shift_eV": -0.127, "weight_kept_percent": 61, "on_the_dopant_percent": 18.0, "split_in_the_majority_spin_between": [{"shift_eV": -0.283, "weight_percent": 61}, {"shift_eV": 0.17, "weight_percent": 36}], "minority_spin_over_majority_eV": 0.312}, "valence_edge": {"shift_eV": -0.171, "weight_kept_percent": 98, "on_the_dopant_percent": 0.2, "minority_spin_over_majority_eV": 0.0}, "free_electrons": {"undoped_in_a_uniform_background": {"gap_change_eV": 0.171, "optical_mass_in_electron_masses": 1.48, "unscreened_plasma_energy_eV": 1.85}, "undoped_with_rigid_bands": {"optical_mass_in_electron_masses": 1.47, "optical_mass_by_axis": {"across c": 1.0, "along c": 19.4}, "unscreened_plasma_energy_eV": 1.85, "states_at_the_fermi_level_per_eV_cm3": 1.5e+22}, "rigid_bands'_change_with_spin_orbit_coupling": {"fermi_level's_depth_eV": 0.0, "optical_mass_percent": 0}}, "band_at_the_fermi_surface": {"slope_over_the_undoped_band's": 0.99, "at_each_pair_of_k_points": [0.97, 1.0, 1.0], "with_only_the_seven_nearest_put_down_to_the_array": 0.98, "with_the_array's_own_slowing": 0.88, "weight_kept_percent": 88, "on_the_dopant_percent": 5.3, "mostly_in_its_shell": "d", "on_the_replaced_atom_when_undoped_percent": 6.0}, "scattering_potential_for_electrons_eV_ang3": 72.0, "dopant's_own_levels": [{"shell": "d", "lies": "in the conduction band", "spin": "majority", "mean_eV": 3.14, "range_eV": [2.44, 3.42], "filled_percent": 50, "on_the_dopant_percent": 39}], "energies_looked_at_eV": [-1.2, 4.2], "notes": ["At some of the sampled k-points the unfolded band isn't well defined, and the values rest on the others.", "The dopant's effect on the Fermi level's depth is uncertain. Against the uniform background it's +0.12 eV by the sampled k-points, but +0.03 eV by the two cells' own k-meshes, of a depth of 0.74 eV."]}, "TASK, a meta-GGA made for band gaps": {"k_mesh": "6×6×6, shifted off Γ", "spin": "It was started with a moment, and the array's moments are all parallel. An edge's level is the two spins' mean.", "outcome": "Each dopant gives 2 free electrons to the host's conduction band, or 3.7×10²¹ cm⁻³.", "moment_bohr_magnetons": {"cell": 1.01, "in_the_dopant's_sphere": 0.53, "in_its_neighbours'": -0.08}, "undoped_gap_eV": 2.994, "gap_change_eV": 0.024, "conduction_edge": {"shift_eV": -0.145, "weight_kept_percent": 51, "on_the_dopant_percent": 19.0, "split_in_the_majority_spin_between": [{"shift_eV": -0.367, "weight_percent": 51}, {"shift_eV": 0.174, "weight_percent": 45}], "minority_spin_over_majority_eV": 0.443}, "valence_edge": {"shift_eV": -0.169, "weight_kept_percent": 98, "on_the_dopant_percent": 0.2, "minority_spin_over_majority_eV": -0.005}, "free_electrons": {"undoped_in_a_uniform_background": {"gap_change_eV": 0.207, "optical_mass_in_electron_masses": 1.46, "unscreened_plasma_energy_eV": 1.86}, "undoped_with_rigid_bands": {"optical_mass_in_electron_masses": 1.45, "optical_mass_by_axis": {"across c": 0.993, "along c": 20.7}, "unscreened_plasma_energy_eV": 1.86, "states_at_the_fermi_level_per_eV_cm3": 1.5e+22}}, "dopant's_own_levels": [{"shell": "d", "lies": "in the conduction band", "spin": "majority", "mean_eV": 3.52, "range_eV": [2.8, 3.85], "filled_percent": 54, "on_the_dopant_percent": 44}], "energies_looked_at_eV": [-1.2, 4.6], "notes": ["We couldn't follow the unfolded band at the sampled k-points, where the dopant mixes strongly with it or another band crosses it, so it's given no Fermi level or mass."]}, "LAK, a meta-GGA made for gaps and bonding": {"k_mesh": "6×6×6, shifted off Γ", "spin": "It was started with a moment, and the array's moments are all parallel. An edge's level is the two spins' mean.", "outcome": "Each dopant gives 2 free electrons to the host's conduction band, or 3.7×10²¹ cm⁻³.", "moment_bohr_magnetons": {"cell": 0.97, "in_the_dopant's_sphere": 0.49, "in_its_neighbours'": -0.03}, "undoped_gap_eV": 2.74, "conduction_edge": {"note": "It isn't well defined, since the dopant spreads its weight over levels that lie well apart.", "split_in_the_majority_spin_between": [{"shift_eV": -0.414, "weight_percent": 49}, {"shift_eV": 0.153, "weight_percent": 47}]}, "valence_edge": {"shift_eV": -0.165, "weight_kept_percent": 98, "on_the_dopant_percent": 0.2, "minority_spin_over_majority_eV": 0.001}, "free_electrons": {"undoped_in_a_uniform_background": {"gap_change_eV": 0.173, "optical_mass_in_electron_masses": 1.52, "unscreened_plasma_energy_eV": 1.82}, "undoped_with_rigid_bands": {"optical_mass_in_electron_masses": 1.51, "optical_mass_by_axis": {"across c": 1.03, "along c": 19.5}, "unscreened_plasma_energy_eV": 1.83, "states_at_the_fermi_level_per_eV_cm3": 1.5e+22}}, "dopant's_own_levels": [{"shell": "d", "lies": "in the conduction band", "spin": "majority", "mean_eV": 3.2, "range_eV": [2.49, 3.59], "filled_percent": 60, "on_the_dopant_percent": 41}], "energies_looked_at_eV": [-1.1, 4.3], "notes": ["We couldn't follow the unfolded band at the sampled k-points, where the dopant mixes strongly with it or another band crosses it, so it's given no Fermi level or mass."]}, "no_result": {"HSE06": "It wasn't run in this cell."}}, "run_times": ["PBEsol relaxation of a doped cell in VASP, 6 runs (96 atoms): 788 to 2,778 s each on 16 vCPUs (AMD EPYC, Intel Xeon).", "r²SCAN relaxation of a doped cell in VASP, 10 runs (48 to 96 atoms): 921 to 11,049 s each on 32 vCPUs (AMD EPYC, Intel Xeon).", "PBEsol relaxation of a doped cell in VASP, 6 runs (48 atoms): 271 to 1,015 s each on 8 vCPUs (AMD EPYC).", "r²SCAN stress of the doped cell in VASP (48 atoms): 1,730 s on 32 vCPUs (AMD EPYC).", "r²SCAN stress of the undoped cell in VASP (48 atoms): 1,347 s on 16 vCPUs (AMD EPYC).", "r²SCAN bands of the doped cell in VASP (48 atoms): 1,424 s on 32 vCPUs (AMD EPYC).", "r²SCAN bands of the undoped cell in VASP (48 atoms): 509 s on 32 vCPUs (Intel Xeon).", "r²SCAN bands of the undoped cell with carriers in a uniform background in VASP (48 atoms): 522 s on 32 vCPUs (AMD EPYC).", "TASK bands of the doped cell in VASP (48 atoms): 1,501 s on 32 vCPUs (Intel Xeon).", "TASK bands of the undoped cell in VASP (48 atoms): 747 s on 32 vCPUs (Intel Xeon).", "TASK bands of the undoped cell with carriers in a uniform background in VASP (48 atoms): 1,463 s on 32 vCPUs (Intel Xeon).", "LAK bands of the doped cell in VASP (48 atoms): 725 s on 32 vCPUs (AMD EPYC).", "LAK bands of the undoped cell in VASP (48 atoms): 577 s on 32 vCPUs (AMD EPYC).", "LAK bands of the undoped cell with carriers in a uniform background in VASP (48 atoms): 577 s on 32 vCPUs (Intel Xeon)."]}